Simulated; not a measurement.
{"formula": "OsGe2", "space_group": "C2/m", "property": "relaxed structure and ground state", "method": {"name": "r²SCAN+D3", "program": "dft", "in_general": "The crystal is relaxed with density functional theory in a plane-wave PAW code, using r²SCAN+D3, with spin. That is r²SCAN, a meta-GGA functional, with the D3(BJ) correction for dispersion forces. DFT starts from a learned potential's guess (PET-MAD or PET-OMat) where that lies near the starting structure, and from the starting structure too where the guess goes far. A few collinear magnetic orders are tried wherever a moment survives, and the relaxation keeps the starting symmetry unless such an order lowers it. All this is at 0 K, for perfectly ordered crystals, without zero-point energy, spin–orbit coupling or a Hubbard U. D3 adds an attraction between pairs of atoms, whose strength goes by their elements and their numbers of neighbours. It is used with Becke–Johnson damping and without its three-body term. D4 has one, but its pair terms differ too, since they depend on charges and have other fitted numbers. In the binding between layers, chains or molecules, that difference outweighed the triples in about half of 38 crystals that we compared. For some elements the pairs' strength can change abruptly with the number of neighbours, which put steps of up to 75 meV per atom in the energies of their measured crystals as we scaled the cells. Such steps turned up with Cr, Mn, Fe, Co, Ni, Ge, Mo, Tc, Ru, Pd, In, Sn, W, Re, Tl and Pb, though seldom with some of them."}, "notes": ["The dispersion term of r²SCAN+D3 can change abruptly with an atom's number of neighbours. As we scaled measured crystals' cells, this put steps of up to 5 meV per atom in the energies of some with Ge. We didn't check this crystal or its elements' references for such a step. One could make its cell and energy wrong."], "values": {"volume_Å3_per_atom": 15.5, "density_g_per_cm3": 11.98, "formation_energy_eV_per_atom": -0.087, "band_gap_eV": 0.0, "magnetic_order": "none"}, "structure": {"cell": {"a": 8.964, "b": 3.096, "c": 7.679, "beta": 119.19}, "sites": [["Os", "4i", 0.1545, 0, 0.2011], ["Ge", "4i", 0.1436, 0, 0.5317], ["Ge", "4i", 0.3985, 0, 0.1089]], "relaxed_in": "r²SCAN+D3", "starting_structure": "a calculated one from the Materials Project", "before_relaxation": {"space_group": "C2/m", "cell": {"a": 9.001, "b": 3.114, "c": 7.716, "beta": 119.21}, "sites": [["Os", "4i", 0.1547, 0, 0.2014], ["Ge", "4i", 0.1439, 0, 0.532], ["Ge", "4i", 0.3987, 0, 0.1086]]}}, "notes_on_the_results": {"notes": ["Relaxed OsGe₂: space group C2/m, 6 atoms in the primitive cell, 15.50 Å³ per atom, 11.98 g/cm³", "Neighbours: Os has 8 Ge at 2.50 to 2.68 Å and 3 Os (1 at 2.98 and 2 at 3.10 Å). Ge1 has 3 Ge (1 at 2.38 and 2 at 2.68 Å) and 3 Os (2 at 2.50 and 1 at 2.59 Å). Ge2 has 5 Os (2 at 2.56, 1 at 2.61 and 2 at 2.68 Å) and 5 Ge (2 at 2.82, 1 at 3.01 and 2 at 3.10 Å).", "Formation energy: −0.087 eV per atom, from hcp Os (space group P6_3/mmc) and Ge (space group Fd-3m).", "Magnetism: no moments. No lower state came from starting with parallel spins.", "Band gap (r²SCAN+D3): none, as the valence and conduction bands overlap, by at least 0.10 eV. The density of states at the Fermi level, averaged over about 0.1 eV, is 0.09 per eV per atom."]}, "run_times": {"this_calculation": ["r²SCAN+D3 single point, 5 runs (6 atoms): from 6 s (108 k-points, spin-polarised) to 22 s (1,080 k-points) on 4 vCPUs (AMD EPYC), summing to 62 s.", "r²SCAN+D3 relaxation (6 atoms, 450 k-points, 6 steps): 35 s on 16 vCPUs (Intel Xeon).", "r²SCAN+D3 single point with band energies, 2 runs (6 atoms, 525 k-points): 11 s (bands at 637 k-points) and 23 s (bands at 2,243 k-points) on 16 vCPUs.", "r²SCAN+D3 single point with band energies, 2 runs (6 atoms, 525 k-points): 7 s (bands at 23 k-points) and 7 s (bands at 15 k-points) on 4 vCPUs (AMD EPYC).", "s-dftd3, D3 dispersion energies at several volumes (6 atoms): 1 s on 4 vCPUs (Intel Xeon).", "Together these used 24 vCPU-minutes."]}}